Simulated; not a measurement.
{"fragment": "SiCl2CH3", "formula": "SiCH3Cl2", "face": "NiSi₂(111)", "about": "Part of a network of reactions for the thermal atomic layer deposition of NiSi2 on itself. The slab was cut from the crystal at rev-vdW-DF2's lattice (a = 5.437 Å), and is 10.9 Å thick, with its lowest 50% of atoms held and Si outermost. In rev-vdW-DF2 it had the lowest surface energy of 18 endings of 9 low-index faces that aren't polar, each in its smallest cell, at chemical potentials midway between those of the film's equilibria with its two neighbouring solids. In rev-vdW-DF2's tests of this slab with Cl, CO and an adatom, a finer k-mesh than the energies' moved an energy of adsorption by up to 0.02 eV (2.5%), a wider cell (where the site was the same) by 0.009 eV (1.1%), and more held layers by 0.01 eV (1.2%), where the percentages are of those energies' mean size.", "method": "Plane-wave PAW DFT. rev-vdW-DF2 made the structures and vibrations, from starts that learned potentials proposed, and r²SCAN+rVV10, optB88-vdW and RPBE are single points on those structures. optB88-vdW is close kin to rev-vdW-DF2, so their agreement shows little, and RPBE has no dispersion, so it binds large fragments too weakly. A star marks what is adsorbed. Each fragment is alone in its cell on a clean face, where a film that grows is crowded and rough. Energies are electronic, with no zero-point energy unless they say so. The slab is Ni36Si72, with its lowest 54 atoms held, in a cell of 1.15 nm² by 27.5 Å, with a dipole correction. Its k-mesh is 2×2 shifted for structures and 3×3 shifted for energies, which are extrapolated from a Gaussian smearing of 0.2 eV. Each energy had a search for lower electronic states. rev-vdW-DF2's also tested for a magnet, and the other methods have spin only where it found one. Free molecules and solids were relaxed in rev-vdW-DF2 too, in cells and meshes of their own, and each method has one cutoff for them and the slab. Atoms count as bonded within 1.22 times the sum of their covalent radii plus 0.1 Å, and hollows of different stacking aren't told apart. Wavenumbers are with the slab held still, so by the reduced mass the stretch of a bond to one of its atoms is too low, by up to about half where that atom is much the lighter.", "search": "The learned potential PET-MAD relaxed 112 starts, which were made by docking it at random sites. It then tried 64 changes to the lowest. Another learned potential relaxed 144 more starts. DFT relaxed 2 of the proposed structures.", "known_errors": ["Against 9 binding energies of H, O and small molecules on Ru, Rh and Ir, derived from measurements, the mean absolute error was 0.33 eV (29% of the mean size) in rev-vdW-DF2, 0.49 (43%) in r²SCAN+rVV10, 0.33 (29%) in optB88-vdW and 0.29 (25%) in RPBE. In rev-vdW-DF2, all of them were too strong. RPBE's error is mostly that of NH₃ and two alkanes, which it binds too weakly or not at all. In rev-vdW-DF2, 7 differences between them of over 0.2 eV (0.61 on average) were 25% off, and 100% had the right sign. So rev-vdW-DF2 missed our pass mark (0.2 eV and 25%, with differences under 50% off and 85% right in sign). Trends between faces are barely tested. No measured case had a halogen, a precursor or a large ligand, or was on Mo or a compound.", "A random 75 early fragments were searched again, about three times as hard and from another seed. In rev-vdW-DF2 that found a state over 0.1 eV lower (3% of a mean formation energy) in 6 of them, by at most 0.8 eV. The larger ones among them had had about 50 to 65 starts on PET-MAD, where later ones have 112."], "first_starts_that_became_something_else_on_PET-MAD": {"SiClCH3* + Cl*": 13, "SiCH3* + 2 Cl*": 3, "CH3* + SiCl2*": 1}, "formation_energy_eV": {"reaction": "CH4(g) + SiH4(g) + 2 HCl(g) → SiCl2CH3* + 3.5 H2(g)", "rev-vdW-DF2": -2.39, "r²SCAN+rVV10": -2.53, "optB88-vdW": -2.52, "RPBE": -1.36, "range": "1.17 eV, 53% of their mean size (0.14 eV without RPBE)", "signs": "agree"}, "in_rev-vdW-DF2": {"bonded": "Si to 1 Si", "bonds_to_the_slab_Å": {"Si5–Si(s)": [2.35]}, "own_bonds_Å": {"C1–H2": 1.1, "C1–H3": 1.1, "C1–H4": 1.1, "C1–Si5": 1.86, "Si5–Cl6": 2.08, "Si5–Cl7": 2.08}, "bader_charge_e": -0.09, "bader_charges_e": {"C1": -0.73, "H2": 0.03, "H3": 0.03, "H4": 0.04, "Si5": 2.04, "Cl6": -0.75, "Cl7": -0.75}, "work_function_eV": {"clean": 4.74, "with_it": 4.77}, "largest_move_of_a_slab_atom_Å": 0.04, "wavenumbers_cm-1": "25 35 37 101 103 144 158 181 190 298 463 507 703 768 777 1229 1391 1392 2943 3023 3030", "structure_Å": "C1 0.00 0.00 3.18; H2 0.88 0.59 2.88; H3 -0.91 0.55 2.90; H4 0.02 -0.13 4.28; Si5 0.02 -1.67 2.35; Cl6 -1.65 -2.74 3.00; Cl7 1.71 -2.70 3.00; Si(s) 0.03 -1.65 0.00"}, "run_times": ["a search for a fragment's poses with the learned potential PET-MAD (115 atoms): 740 s on 16 vCPUs (Intel Xeon).", "relaxations with a learned potential, and not DFT (115 atoms): 21 s on one shared H100.", "rev-vdW-DF2 relaxation of a slab, 3 runs (108 to 115 atoms): 33 to 333 s each on 16 vCPUs (AMD EPYC, Intel Xeon).", "rev-vdW-DF2 single point on a slab, with a search for lower electronic states, 3 runs (108 to 115 atoms): 26 to 305 s each on 16 vCPUs (AMD EPYC).", "r²SCAN+rVV10 single point on a slab, with a search for lower electronic states, 2 runs (108 to 115 atoms): 128 to 157 s each on 16 vCPUs (AMD EPYC).", "optB88-vdW single point on a slab, with a search for lower electronic states, 2 runs (108 to 115 atoms): 47 to 50 s each on 16 vCPUs (AMD EPYC).", "RPBE single point on a slab, with a search for lower electronic states, 2 runs (108 to 115 atoms): 41 to 45 s each on 16 vCPUs (AMD EPYC).", "rev-vdW-DF2 force constants of an adsorbate by finite differences in the DFT code, 2 runs (115 atoms): 395 to 443 s each on 16 vCPUs (AMD EPYC)."]}